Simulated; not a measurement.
{"material": "amorphous Si oxynitride with 87% N", "nominal_atomic_percent": {"N": 50.66, "O": 7.57, "Si": 41.78}, "how_its_cells_were_made": "The learned potential PET-MAD-S 1.6 cooled 6 melts of about 101 atoms (starting temperature 3700 to 4200 K) at 82 to 92 K/ps, with its pressure corrected to DFT's, to 45% of their starting temperature, and then to 300 K in a few ps. VASP, in r²SCAN+rVV10 without spin, then relaxed each glass's atoms and volume at 0 K. Springs kept the hot anions from pairing. So fast a quench leaves more disorder than a real glass has, and the composition may really crystallise or unmix.", "cell": "Number 1 of 6. One cell's values scatter about the glass's.", "atoms_in_the_cell": {"N": 52, "O": 8, "Si": 43}, "structure": {"method": "A learned potential's quench, last relaxed in r²SCAN+rVV10 by our DFT code.", "cubic_cell_side_angstrom": 10.291, "positions_angstrom": {"N": [[8.53, 7.12, 8.91], [6.78, 5.64, 7.29], [8.72, 8.49, 1.44], [5.07, 5.88, 9.29], [3.36, 9.85, 6.59], [4.27, 5.34, 6.47], [4.69, 0.03, 1.11], [1.98, 4.01, 1.99], [1.95, 3.1, 4.65], [9.89, 7.32, 6.17], [6.14, 0.51, 6.86], [0.81, 3.21, 9.6], [3.91, 8.18, 2.8], [4.56, 0.56, 8.94], [4.23, 2.16, 5.58], [1.95, 9.65, 1.46], [2.47, 1.89, 7.57], [1.43, 8.21, 4.05], [6.23, 8.55, 9.88], [5.85, 2.39, 1.5], [3.54, 1.91, 2.75], [0.71, 9.99, 6.09], [5.4, 0.11, 4.04], [9.43, 4.49, 8.23], [6.78, 8.54, 3.32], [2.23, 7.37, 6.59], [8.84, 2.05, 8.3], [4.78, 8.24, 7.8], [4.93, 7.79, 5.31], [9.84, 0.16, 0.15], [1.96, 5.36, 9.7], [3.53, 7.86, 0.07], [0.57, 5.32, 4.09], [3.08, 5.95, 4.42], [8.19, 0.13, 5.03], [8.61, 2.86, 0.74], [4.59, 4.03, 3.66], [7.16, 6.61, 1.14], [8.69, 9.67, 7.81], [1.8, 6.65, 1.88], [5.06, 3.14, 7.96], [3.4, 2.6, 0.03], [8.98, 4.58, 5.45], [7.13, 3.0, 6.0], [9.95, 2.24, 5.66], [6.36, 5.71, 4.76], [7.42, 3.94, 3.09], [7.2, 0.74, 9.98], [7.86, 0.71, 2.34], [10.28, 0.14, 3.28], [1.79, 4.44, 6.91], [7.37, 8.14, 6.43]], "O": [[8.7, 6.77, 3.68], [0.89, 7.93, 9.95], [9.74, 5.08, 1.63], [7.29, 4.69, 9.68], [5.27, 4.86, 1.4], [9.91, 3.02, 3.18], [2.68, 0.13, 4.13], [1.6, 10.06, 8.78]], "Si": [[9.42, 3.12, 9.51], [2.67, 2.92, 6.19], [9.87, 0.6, 4.99], [1.93, 0.26, 7.26], [5.81, 3.78, 2.48], [7.34, 1.73, 1.07], [0.98, 4.55, 8.46], [0.88, 5.31, 2.4], [4.79, 9.98, 7.54], [8.9, 3.76, 2.16], [9.6, 6.13, 4.89], [7.51, 9.87, 6.49], [5.27, 4.9, 7.83], [3.58, 9.04, 1.32], [3.83, 2.1, 8.73], [7.1, 10.24, 3.66], [4.68, 5.36, 4.71], [5.17, 8.66, 3.85], [2.97, 3.41, 3.27], [8.69, 0.51, 9.09], [2.61, 5.76, 6.12], [2.59, 7.17, 3.32], [4.01, 1.08, 4.2], [7.39, 4.29, 4.82], [2.06, 6.9, 0.19], [8.77, 7.98, 7.42], [3.72, 8.18, 6.47], [6.33, 6.89, 6.06], [0.21, 3.58, 4.61], [5.75, 10.18, 10.05], [0.98, 8.28, 5.71], [7.81, 7.47, 2.52], [1.54, 9.75, 3.18], [9.25, 10.11, 1.83], [1.02, 9.55, 10.22], [4.86, 7.58, 9.33], [5.69, 2.2, 6.55], [2.11, 3.74, 0.31], [4.29, 1.71, 1.29], [8.79, 2.98, 6.74], [8.03, 5.53, 8.48], [6.17, 5.51, 0.29], [7.78, 7.84, 0.08]]}}, "density": {"method": "The volume that VASP's r²SCAN+rVV10 gave after the learned potential's quench.", "known_error": "It was 4% from the measured density (root mean square) in 45 oxide glasses and dense films.", "g_per_cm3": 3.14}, "thermal_conductivity": {"method": "Calculated by the harmonic theory of Allen and Feldman, in r²SCAN+rVV10 without spin, by our plane-wave PAW DFT code. That relaxed the cell's atoms again at its volume, to 0.003 eV/Å, and found its force constants by perturbation theory, at 500 eV and Γ. They were interpolated to 4×4×4 wavevectors, with the long-ranged forces of the Born charges. A mode's diffusivity sums its couplings to the others by the heat flux, and we gave that sum's delta function a Gaussian's standard deviation of 1.8 meV, which is four spacings of the lower half of the modes. The modes have Bose–Einstein statistics, and the structure is frozen at every temperature. Anharmonicity, the long free paths of sound waves, any electrons' heat and a film's interfaces are left out.", "known_error": "It usually reads low, and it failed its check on films. For about 55 bulk oxide glasses at room temperature, it gave a median 0.8 of the measured value, and 0.65 to 1.1 for eight in ten. About a quarter of those were measured as diffusivities, which we multiplied by our own heat capacities. For 19 oxide and nitride films the median was 0.8 too, but that range was 0.5 to 1.6, and it predicted the changes between one laboratory's films no better than assuming none. In–Zn and In–Ga–Zn oxides read 0.45 to 0.75, and no oxide of Hf or Zr could be checked. Other temperatures are nearly unchecked, and the cold values can be much lower still, as Si₃N₄'s was at 100 K.", "cautions": ["Some of these results are doubtful; see the notes after them."], "at_300_k_w_per_m_k": 1.57, "along_x_y_and_z_at_300_k_w_per_m_k": [1.54, 1.51, 1.66], "by_temperature_w_per_m_k": {"100 K": 0.534, "150 K": 0.897, "200 K": 1.19, "250 K": 1.41, "300 K": 1.57, "400 K": 1.79, "500 K": 1.93, "600 K": 2.02}, "notes_on_the_results": {"cautions": ["In this cell, halving or doubling the Gaussian changes the value at 100 K by 18%."]}}, "dielectric_response": {"method": "Perturbation theory in r²SCAN+rVV10 by our DFT code, on a shifted 2×2×2 mesh, with the ions' part from the harmonic modes at Γ. One soft mode can dominate that part in a cell.", "known_error": "These weren't themselves checked against measurements. In 356 oxide cells both constants were a median 2% above those of a method in VASP, whose static constant erred by about 25% against measured oxides. That one was 1.6 to 1.8 times too high for five of nine films with much La or Zr, and only 0.4 to 0.6 of the four highest measured constants, those of Nb₂O₅, SrTa₂O₆, LaLuO₃ and a bismuth borate.", "electronic_dielectric_constant": 4.06, "static_dielectric_constant": 8.67, "mean_born_charges_e": {"N": -2.46, "O": -2.04, "Si": 3.35}}, "run_times": ["r²SCAN+rVV10 relaxation, perturbation theory with a field and Allen–Feldman sums in our DFT code (103 atoms): 397 s on 16 vCPUs (AMD EPYC)."]}